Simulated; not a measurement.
{"formula": "NiMnO2(OH)", "space_group": "Cmc2_1", "property": "lattice thermal conductivity", "of": {"temperature_K": 300}, "method": {"name": "the phonons' Boltzmann equation with three-phonon, four-phonon and isotope scattering but none by spins, and wave-like tunnelling between branches, on forces from r²SCAN+U", "program": "The DFT code, phono3py 4.13 and FourPhonon 1.3, with our own scripts for the force constants", "known_error": "In our test of r²SCAN near 300 K on 44 crystals that are bonded in three dimensions, it lay typically 13% above single crystals' measured values and 50% above polycrystals', and one in ten was off by a factor of 2. None of those was a metal or a magnet, or held hydrogen."}, "notes": ["The conductivity is a mean over directions, for the perfect lattice as it is at 0 K, whether or not that survives to this temperature.", "The force constants were fitted to the forces in 58 randomly displaced supercells, with Born charges found by perturbation theory with PBEsol+U, on the crystal as relaxed in that, with a U of 3.9 eV on Mn and 6.2 eV on Ni.", "The strongest bonds set the cubic forces' share, which says little of a loosely held atom.", "The carriers' medians are weighted by the heat that each mode carries, and that of the free path needn't be the product of the other two. These medians follow whichever modes still carry the heat, so more scattering can raise them.", "The carriers' speed along a direction is only its part that way, and the figures that name no direction are of the mean.", "Branches are counted from the lowest at each wavevector.", "The phonons' mesh has 810 wavevectors, and a listed mode's share of the heat is that of all its equivalent wavevectors together. The modes nearest Γ also stand for the longer waves that the mesh misses, so their shares, and those of the lowest frequencies, depend on the mesh.", "Tunnelling between branches is in the conductivity, and is left out of the shares of the heat and of the medians.", "The grains' walls are taken to scatter every phonon. The values by axis within one grain include tunnelling.", "The crystal is taken as perfectly ordered, and any mixing of its elements on one kind of site, as in a solid solution, would usually lower the conductivity, and greatly if their masses differ widely.", "Hydrogen's zero-point motion is large, and its effect on the force constants is left out. In our test, r²SCAN gave LiH 1.5 times its measured conductivity, and NaH 3 times a pressed pellet's.", "An element's sites are numbered in the order in which the structure lists them.", "The heat capacity and the diffusivity too are the vibrations' alone.", "Wavevectors q are in the reciprocal axes of the conventional cell. After ≡ comes the shortest equivalent one.", "The remaining notes are on the crystal's structure and ground state.", "In our tests on oxides, the gap in r²SCAN with a U missed measured ones by 0.5 eV on average, and was about as often too wide as too narrow.", "r²SCAN+U can choose the wrong magnetic order, or give one to a crystal that really has none."], "caution": "The crystal's structure or ground state is in some doubt; see the notes after the results.", "structure": {"cell": {"a": 2.866, "b": 14.623, "c": 5.281}, "sites": [["Ni", "4a", 0, 0.0015, 0], ["Mn", "4a", 0, 0.3058, 0.2631], ["O", "4a", 0, 0.1059, 0.7443], ["O", "4a", 0, 0.2735, 0.8611], ["O", "4a", 0, 0.4481, 0.7519], ["H", "4a", 0, 0.38, 0.7771]], "relaxed_in": "r²SCAN+U (U = 2.4 eV on Ni and 1.7 eV on Mn)", "starting_structure": "a calculated one from the Materials Cloud three-dimensional crystals database, as copied in the data set Massive Atomic Diversity"}, "values": {"conductivity_W_per_m_K": 21, "conductivity_by_axis_W_per_m_K": {"a": 36, "b": 12, "c": 14}, "isotopically_pure_conductivity_W_per_m_K": 21, "conductivity_in_100_nm_grains_W_per_m_K": 13, "conductivity_by_axis_within_one_100_nm_grain_W_per_m_K": {"a": 25, "b": 5.0, "c": 8.3}, "frequency_below_which_heat_is_carried_in_100_nm_grains_cm-1": {"50%": 136, "90%": 287}, "percent_of_heat_by_the_lowest_three_branches_in_100_nm_grains": 50, "lattice_thermal_diffusivity_mm2_per_s": 7.0, "isochoric_heat_capacity_MJ_per_m3_K": 2.95, "heat_carriers": {"median_free_path_nm": 41, "median_speed_km_per_s": 3.6, "median_lifetime_ps": 11, "percent_of_heat_capacity_that_carries_half_the_heat": 2.0}, "heat_carriers_along_the_best_direction": {"median_speed_km_per_s": 3.4, "median_lifetime_ps": 7.7, "percent_of_heat_capacity_that_carries_half_the_heat": 2.5}, "heat_carriers_along_the_worst_direction": {"median_speed_km_per_s": 3.1, "median_lifetime_ps": 34, "percent_of_heat_capacity_that_carries_half_the_heat": 0.13}, "frequency_below_which_heat_is_carried_cm-1": {"50%": 101, "90%": 249}, "percent_of_heat_by_frequency_cm-1": {"0 to 50": 17, "50 to 100": 33, "100 to 150": 20, "150 to 200": 13, "200 to 250": 7, "250 to 300": 5, "300 to 350": 2, "over 350": 3}, "percent_of_heat_by_branch": {"1": 17, "2": 28, "3": 19, "4": 7, "5": 5, "6": 4, "7 to 36": 21}, "modes_that_carry_the_most_heat": [{"branch": 2, "at": "q = (0, 1/3, 0)", "equivalent_wavevectors": 2, "frequency_cm-1": 28, "speed_km_per_s": 3.6, "lifetime_ps": 250, "percent_of_heat": 2.8}, {"branch": 3, "at": "q = (1/15, 0, 0)", "equivalent_wavevectors": 2, "frequency_cm-1": 64, "speed_km_per_s": 7.8, "lifetime_ps": 48, "percent_of_heat": 2.6}, {"branch": 3, "at": "q = (1/15, 1/3, 0)", "equivalent_wavevectors": 4, "frequency_cm-1": 79, "speed_km_per_s": 6.7, "lifetime_ps": 38, "percent_of_heat": 2.5}, {"branch": 2, "at": "q = (1/15, 0, 0)", "equivalent_wavevectors": 2, "frequency_cm-1": 28, "speed_km_per_s": 3.7, "lifetime_ps": 200, "percent_of_heat": 2.5}, {"branch": 3, "at": "q = (0, 1/3, 0)", "equivalent_wavevectors": 2, "frequency_cm-1": 59, "speed_km_per_s": 7.4, "lifetime_ps": 46, "percent_of_heat": 2.2}, {"branch": 2, "at": "q = (1/15, 0, 1/9)", "equivalent_wavevectors": 4, "frequency_cm-1": 42, "speed_km_per_s": 4.0, "lifetime_ps": 74, "percent_of_heat": 1.8}, {"branch": 2, "at": "q = (1/15, 1/3, 1/9)", "equivalent_wavevectors": 8, "frequency_cm-1": 56, "speed_km_per_s": 4.3, "lifetime_ps": 35, "percent_of_heat": 1.7}, {"branch": 2, "at": "q = (1/15, 1/3, 0)", "equivalent_wavevectors": 4, "frequency_cm-1": 51, "speed_km_per_s": 4.6, "lifetime_ps": 50, "percent_of_heat": 1.6}], "heat_capacity_weighted_anharmonic_linewidth_percent_of_frequency": 1.2, "cubic_forces_at_classical_thermal_displacements_percent_of_harmonic": 17, "four_phonon_percent_of_heat_carrying_phonons_scattering": 5, "tunnelling_percent_of_conductivity": 1}, "ground_state": {"method": "r²SCAN+U", "program": "dft", "energy_above_hull_meV_per_atom": 0, "magnetic_order": "antiferromagnetic"}, "notes_on_the_results": {"notes": ["The forces are those of the antiferromagnetic state that was calculated, at 0 K. Its spins or orbitals then have less symmetry than the crystal, so the fit averages the force constants over their domains, and misses the harmonic forces by 1.0%. Heat that the spins carry is left out, and so is their scattering of phonons. That scattering would lower the lattice's part, above all where the spins are disordered. In our test at 300 K, MnF₂, MnO and MnTe, and NiO and Fe₂O₃ with a U, came out at 0.7 to 1.4 times their measured conductivities, but Cr₂O₃ at 3.4 times.", "The conductivity would be 6% higher without four-phonon scattering, and 2% lower in the relaxation-time approximation.", "Our own correction for the longest sound waves, which phono3py's mesh samples poorly, gives 12% of the conductivity.", "By the fitted force constants, the lowest optical mode at Γ is 108 cm⁻¹, moving the atoms mostly along c, with 39% of its kinetic energy on O (28% on O2), 31% on Ni and 30% on Mn; and the lowest mode of the waves that double the cell, at the zone-boundary point q = (1, 0, 0) ≡ (0, 1, 0), is 65 cm⁻¹, moving the atoms mostly along c, with 68% of its kinetic energy on Ni and 28% on O (16% on O3 and 11% on O1). A mode can be low because its atoms are heavy, so these shares needn't show which atom is held most loosely.", "A separate calculation of its harmonic spectrum, by frozen waves, found no imaginary mode at its own wavevectors.", "The remaining notes are on the crystal's structure and ground state.", "In its magnetic order, a distortion shifts atoms by up to 0.01 Å, which is averaged out in the structure that is given."]}, "run_times": {"this_property": ["Drawing of randomly displaced supercells: 3 s on 4 vCPUs (AMD EPYC).", "r²SCAN+U single point, 62 runs (spin-polarised): from 13 s (72 atoms, 6 k-points) to 70 s (120 atoms, 2×2×2 k-mesh) on 16 vCPUs (AMD EPYC), summing to 41 min.", "PBEsol+U single point, 4 runs (24 atoms, spin-polarised): from 12 s (24 k-points, light settings) to 24 s (48 k-points) on 4 vCPUs (AMD EPYC), summing to 72 s.", "PBEsol+U single point (24 atoms, 180 k-points, spin-polarised): 24 s on 16 vCPUs (AMD EPYC).", "PBEsol+U search for the lowest filling of the orbitals, 2 runs (24 atoms, 12 k-points, spin-polarised, light settings): 14 to 16 s each on 4 vCPUs (AMD EPYC).", "PBEsol+U relaxation (24 atoms, 48 k-points, spin-polarised, 7 steps): 18 s on 16 vCPUs (AMD EPYC).", "PBEsol+U single point with band energies, 2 runs (24 atoms, 180 k-points, spin-polarised): 31 s (bands at 24 k-points) and 41 s (bands at 101 k-points) on 16 vCPUs (AMD EPYC).", "PBEsol+U DFPT permittivity and Born charges with their ground state (24 atoms, 72 k-points, further k-points of its own for the field's response, spin-polarised): 72 s on 16 vCPUs (AMD EPYC).", "phono3py and FourPhonon, phonon Boltzmann transport with three-phonon scattering and randomly sampled four-phonon processes, after a fit of force constants to given forces (12 atoms, 810 three-phonon q-points): 6.0 min on 16 vCPUs (AMD EPYC).", "Together these used 13 vCPU-hours."]}}